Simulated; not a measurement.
{"material": "amorphous Al₇₈Ti₂₂ oxide", "family": "silicate glasses and oxynitrides", "design": {"base": "Al", "second": "Ti", "second_percent": 22, "third": null, "third_percent": 0, "fourth": null, "fourth_percent": 0, "nitrogen": 0}, "nominal_atomic_percent": {"Al": 29.89, "O": 61.69, "Ti": 8.43}, "method": "One cell of this glass, which learned potentials quenched from the melt and DFT then relaxed. One cell's values scatter about the glass's. Springs kept the hot anions from pairing. So fast a quench leaves more disorder than a real glass has, and the composition may really crystallise or unmix. VASP then calculated the cells in r²SCAN+rVV10 at one k-point, without spin. A learned potential proposes how the ions follow a strain or a field, and directions in which it slides are pinned. That can leave one cell's modulus a fifth too high. The moduli are Voigt's averages, an upper bound. Neighbours are counted within 1.32 times the cation's usual distance to its three nearest anions, and their means are over the cations. The mean bond length averages each kind of bond's median. The formation energy is from the elements' crystals and molecules, with no correction. The electrons' responses are plain r²SCAN's. The spectrum is of independent electrons on a finer mesh, with the empty bands raised by HSE06's shift. Tauc's line is fitted where α is 30,000 to 200,000 per cm, and no gap is given where it ends well below the cells' lowest transitions. The index is at 633 nm, from ε∞ in a finite field, with that spectrum's dispersion.", "check_against_measurements": {"summary": "Against measurements on dense films and bulk glasses of oxides and oxynitrides, this method's mean error, and its root-mean-square error in a change, were: density 1% low and 5% (45 cases); Young's modulus 18% low and 21% (29 cases); index 1% high and 3% (34 cases); dielectric constant κ 3% low and 37% (76 cases); Tauc gap 13% low and 23% (31 cases, and 1 with no value). Over amorphous materials of all sorts, they were 1% high and 2% for 50 bond lengths, and 1% high and 13% for 53 coordination numbers. No formation energy or thermal conductivity was compared.", "properties": {"density": {"bar": "met", "least_change_taken_as_resolved": "12%"}, "Young's modulus": {"bar": "missed, with an error in a change of 21% (23% among films), against a bar of 11% and 64% for predicting no change", "least_change_taken_as_resolved": "26%"}, "refractive index": {"bar": "missed, with an error in a change of 4.1% among films, against a bar of 3.5% and 19% for predicting no change", "least_change_taken_as_resolved": "7%"}, "dielectric constant κ": {"bar": "missed, with an error in a change of 37% (45% among films), against a bar of 15% and 90% for predicting no change", "least_change_taken_as_resolved": "57%"}, "Tauc gap": {"bar": "missed, with an error in a change of 23%, against a bar of 9% and 39% for predicting no change", "least_change_taken_as_resolved": "26%"}, "mean bond length": {"bar": "missed, with an error in a change of 2.7% among films, against a bar of 2% and 22% for predicting no change", "least_change_taken_as_resolved": "4%"}, "mean coordination number": {"bar": "missed, with an error in a change of 13% (15% among films), against a bar of 10% and 69% for predicting no change", "least_change_taken_as_resolved": "17%"}}}, "atoms_in_the_cell": {"Al": 30, "O": 63, "Ti": 9}, "density_g_per_cm3": 3.336, "youngs_modulus_gpa": 138.877, "mean_coordination": 4.846, "mean_bond_length_angstrom": 1.849, "formation_energy_ev_per_atom": -3.198, "bulk_modulus_gpa": 105.908, "shear_modulus_gpa": 54.188, "failures": [], "structure_from_the_learned_potential": {"cubic_cell_side_angstrom": 10.376, "positions_angstrom": {"Al": [[4.891, 9.865, 7.247], [2.47, 2.809, 3.69], [10.317, 6.495, 0.745], [6.134, 1.57, 10.176], [2.882, 0.787, 6.118], [8.643, 10.134, 10.171], [1.126, 0.602, 3.155], [4.05, 0.716, 1.66], [6.812, 8.433, 8.908], [10.352, 2.05, 0.497], [0.303, 9.009, 5.451], [2.248, 4.104, 0.891], [7.712, 4.31, 5.081], [9.483, 2.963, 3.534], [6.422, 9.558, 1.624], [9.374, 8.815, 2.629], [8.247, 2.382, 8.277], [4.327, 4.331, 9.163], [7.489, 6.801, 1.917], [10.312, 4.089, 6.725], [3.072, 3.675, 6.732], [2.559, 9.005, 3.971], [7.917, 7.596, 4.957], [4.483, 4.819, 2.268], [2.738, 7.721, 6.383], [3.895, 9.203, 9.993], [4.775, 7.437, 2.992], [5.139, 5.716, 5.499], [0.34, 0.869, 7.906], [3.14, 1.48, 9.296]], "O": [[1.369, 7.519, 7.532], [9.643, 3.205, 1.659], [1.867, 0.068, 4.822], [9.956, 2.531, 7.652], [2.378, 8.2, 10.056], [9.471, 3.963, 5.123], [4.998, 7.939, 9.328], [3.664, 2.967, 8.318], [9.429, 5.451, 7.52], [6.381, 9.139, 7.394], [1.589, 4.503, 6.783], [1.619, 7.904, 4.982], [8.858, 5.806, 1.296], [4.641, 9.434, 1.198], [5.879, 5.162, 9.13], [6.971, 7.469, 0.245], [0.244, 0.637, 1.535], [1.885, 9.416, 2.441], [6.496, 2.937, 4.988], [3.286, 5.711, 8.82], [10.026, 9.765, 3.95], [7.672, 1.362, 6.752], [3.998, 4.351, 0.508], [7.875, 3.938, 3.208], [2.054, 1.132, 7.715], [1.376, 5.562, 0.463], [8.914, 1.507, 9.788], [7.493, 9.338, 4.931], [8.601, 8.89, 8.905], [6.373, 8.019, 2.624], [0.036, 8.121, 1.371], [2.869, 2.516, 5.397], [4.171, 8.633, 3.998], [4.193, 6.649, 1.504], [6.757, 10.262, 10.187], [7.5, 3.904, 6.983], [8.396, 1.536, 3.924], [0.733, 2.298, 3.692], [1.575, 2.695, 0.013], [2.673, 0.235, 0.239], [4.111, 6.751, 6.338], [6.961, 2.541, 1.118], [2.876, 1.363, 2.777], [6.431, 2.335, 8.628], [4.272, 0.079, 8.79], [0.288, 10.25, 9.465], [2.642, 4.212, 2.636], [4.763, 1.081, 6.363], [8.269, 9.626, 1.539], [7.0, 6.006, 5.281], [3.34, 9.386, 6.564], [4.478, 1.794, 0.279], [10.056, 10.326, 6.519], [5.026, 3.235, 2.912], [5.809, 0.67, 2.55], [8.337, 4.02, 9.628], [4.801, 4.179, 6.421], [9.39, 7.811, 6.005], [10.283, 6.901, 9.424], [8.624, 7.358, 3.328], [4.763, 5.811, 3.778], [7.562, 6.928, 8.061], [6.394, 5.349, 1.542]], "Ti": [[9.409, 7.406, 7.884], [5.359, 6.5, 0.062], [5.918, 2.474, 6.667], [7.994, 4.087, 1.182], [1.209, 9.557, 0.599], [6.483, 2.316, 3.079], [7.669, 5.112, 8.321], [8.439, 0.377, 5.363], [1.854, 6.693, 9.127]]}}, "structure_relaxed_by_dft": {"cubic_cell_side_angstrom": 10.382, "positions_angstrom": {"Al": [[4.889, 9.872, 7.245], [2.465, 2.81, 3.694], [10.331, 6.502, 0.751], [6.136, 1.574, 10.185], [2.873, 0.786, 6.123], [8.644, 10.139, 10.182], [1.127, 0.605, 3.158], [4.044, 0.72, 1.653], [6.817, 8.438, 8.909], [10.356, 2.057, 0.504], [0.303, 9.012, 5.464], [2.243, 4.107, 0.895], [7.715, 4.311, 5.085], [9.49, 2.97, 3.533], [6.422, 9.569, 1.627], [9.38, 8.821, 2.636], [8.257, 2.399, 8.296], [4.324, 4.335, 9.175], [7.503, 6.812, 1.913], [10.322, 4.09, 6.727], [3.08, 3.666, 6.733], [2.568, 9.017, 3.978], [7.922, 7.598, 4.965], [4.469, 4.825, 2.276], [2.735, 7.723, 6.398], [3.897, 9.201, 9.996], [4.78, 7.446, 2.997], [5.137, 5.72, 5.511], [0.333, 0.871, 7.918], [3.145, 1.477, 9.293]], "O": [[1.367, 7.538, 7.55], [9.645, 3.21, 1.661], [1.866, 0.072, 4.821], [9.959, 2.537, 7.653], [2.383, 8.206, 10.062], [9.472, 3.955, 5.13], [5.013, 7.938, 9.348], [3.658, 2.973, 8.33], [9.424, 5.452, 7.514], [6.378, 9.138, 7.389], [1.595, 4.5, 6.788], [1.627, 7.916, 4.993], [8.861, 5.811, 1.277], [4.645, 9.444, 1.194], [5.878, 5.165, 9.138], [6.985, 7.47, 0.236], [0.245, 0.638, 1.537], [1.886, 9.423, 2.446], [6.509, 2.931, 4.981], [3.276, 5.71, 8.828], [10.031, 9.77, 3.959], [7.684, 1.365, 6.748], [3.995, 4.358, 0.515], [7.878, 3.944, 3.207], [2.05, 1.135, 7.727], [1.384, 5.571, 0.468], [8.934, 1.505, 9.793], [7.506, 9.345, 4.922], [8.608, 8.9, 8.913], [6.374, 8.023, 2.61], [0.038, 8.125, 1.379], [2.868, 2.508, 5.399], [4.184, 8.649, 4.0], [4.203, 6.648, 1.507], [6.761, 10.273, 10.202], [7.503, 3.9, 6.984], [8.405, 1.535, 3.909], [0.73, 2.298, 3.693], [1.57, 2.701, 0.017], [2.675, 0.237, 0.238], [4.111, 6.755, 6.353], [6.966, 2.542, 1.111], [2.873, 1.373, 2.769], [6.441, 2.323, 8.63], [4.272, 0.07, 8.792], [0.297, 10.242, 9.476], [2.64, 4.216, 2.641], [4.768, 1.087, 6.372], [8.274, 9.63, 1.545], [7.001, 6.011, 5.293], [3.335, 9.393, 6.568], [4.478, 1.796, 0.272], [10.066, 10.336, 6.526], [5.026, 3.242, 2.905], [5.81, 0.68, 2.542], [8.331, 4.008, 9.624], [4.802, 4.173, 6.414], [9.396, 7.811, 6.008], [10.288, 6.904, 9.434], [8.626, 7.359, 3.328], [4.766, 5.821, 3.785], [7.578, 6.934, 8.074], [6.408, 5.349, 1.547]], "Ti": [[9.418, 7.411, 7.895], [5.372, 6.497, 0.068], [5.954, 2.456, 6.669], [7.989, 4.096, 1.186], [1.214, 9.563, 0.603], [6.48, 2.322, 3.078], [7.677, 5.119, 8.319], [8.456, 0.379, 5.348], [1.85, 6.696, 9.139]]}}, "run_times": ["melt and quench on the learned potential PET-MAD-S 1.6 (with VASP's single points, to correct its pressure), 6 runs (99 to 102 atoms): 5,921 to 6,767 s each on 4 vCPUs (AMD EPYC).", "r²SCAN+rVV10 relaxation in VASP, 6 runs (99 to 102 atoms): 310 to 759 s each on 16 vCPUs (AMD EPYC).", "r²SCAN response to a field in VASP, 4 runs (99 to 102 atoms): 736 to 1,443 s each on 16 vCPUs (AMD EPYC).", "r²SCAN+rVV10 force constants in VASP, 4 runs (99 to 102 atoms): 638 to 797 s each on 16 vCPUs (AMD EPYC).", "r²SCAN+rVV10 elastic constants in VASP, 6 runs (99 to 102 atoms): 648 to 1,417 s each on 16 vCPUs (AMD EPYC, Intel Xeon).", "HSE06 levels in VASP, 4 runs (99 to 102 atoms): 132 to 257 s each on 16 vCPUs (AMD EPYC).", "r²SCAN optical spectrum in VASP, 4 runs (99 to 102 atoms): 263 to 619 s each on 16 vCPUs (AMD EPYC)."]}